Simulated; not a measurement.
{"formula": "Sc12FeAl3", "space_group": "Cmmm", "property": "magnetic ground state among collinear orders", "method": {"name": "r²SCAN", "program": "dft", "known_error": "On metals of V to Ni other than oxides and halides in our tests, it told rightly whether a magnet has a net moment or is an antiferromagnet in 82 of 96, made strong magnets' net moments 14% too large on average, and gave moments to 13 of 22 that have no magnetic order. Its competing phases and elements may have used any of our builds. Put on one zero, their energies agreed within 0.13 meV per atom in nine of ten, but about one magnetic run in fifty ended in another state."}, "notes": ["The moments are spins alone, and a site's is that within a sphere whose radius is about 0.4 of its atom's shortest bond.", "A label such as Sc2 counts that element's sites, in the structure's order.", "The polarisation is averaged over about 0.1 eV.", "Moments that are too large can reverse the polarisation's sign, as they do in iron.", "r²SCAN puts the magnetic metals Cr, Fe and Co too low in energy beside many of their compounds, so one that has been made can seem unstable, most of all where that element is among its competing phases.", "In our tests r²SCAN made most magnetic metals' net moments too large, a few by over half. A weak moment can be several times too large, and even a large one may not be real."], "caution": "Some of these results are doubtful; see the notes after them.", "structure": {"cell": {"a": 8.872, "b": 34.982, "c": 4.457}, "sites": [["Sc", "4e", 0.25, 0.25, 0], ["Sc", "4g", 0.2315, 0, 0], ["Sc", "4i", 0, 0.0622, 0], ["Sc", "4i", 0, 0.1862, 0], ["Sc", "4i", 0, 0.3137, 0], ["Sc", "4i", 0, 0.4435, 0], ["Sc", "8p", 0.2461, 0.3754, 0], ["Sc", "8q", 0.248, 0.4406, 0.5], ["Sc", "8q", 0.2497, 0.3139, 0.5], ["Fe", "2c", 0.5, 0, 0.5], ["Fe", "2d", 0, 0, 0.5], ["Al", "4j", 0, 0.124, 0.5], ["Al", "4j", 0, 0.2499, 0.5], ["Al", "4j", 0, 0.3768, 0.5]], "relaxed_in": "r²SCAN", "starting_structure": "a calculated one from the Alexandria database"}, "values": {"magnetic_order": "ferrimagnetic", "kind_of_order_is_decided_in_this_method": true, "net_moment_μB_per_formula_unit": 1.97, "magnetisation_T": 0.066, "site_moments_μB": {"Sc2": -0.23, "Sc1": -0.52, "Sc7": 0.51, "Sc6": 0.41, "Sc3": -0.25, "Sc8": 0.06, "Sc5": 0.23, "Sc4": 0.13, "Sc9": 0.17, "Fe1": -2.98, "Fe2": 3.2, "Al3": -0.05}, "spin_polarisation_at_fermi_level_percent": 0, "list_of_orders": [{"order": "the ground state's order (spins opposed in half of the Fe–Fe pairs at 4.44 Å and all at 17.57 Å)", "energy_meV_per_magnetic_atom": -47}, {"order": "parallel spins on Fe", "energy_meV_per_magnetic_atom": -36}, {"order": "spins opposed in half of the Fe–Fe pairs at 4.44 Å and none at 17.57 Å", "energy_meV_per_magnetic_atom": -4.7}, {"order": "parallel spins", "energy_meV_per_magnetic_atom": 0}, {"order": "spins opposed in all of the Fe–Fe pairs at 4.44 Å and none at 17.57 Å", "energy_meV_per_magnetic_atom": 3.2}]}, "ground_state": {"method": "r²SCAN", "program": "dft", "energy_above_hull_meV_per_atom": 81}, "notes_on_the_results": {"notes": ["By their coarse meshes of k-points, the list's energies can be several meV off.", "The crystal's relaxation began in space group P4/mmm with 16 atoms in the primitive cell, and didn't keep that symmetry.", "Spins are opposed in all of the Fe1–Fe2 pairs at 4.44 Å and in none of the Fe1–Fe1 pairs at 4.46 Å.", "This is the lowest state found from eight collinear starts. The list's distances and energies, per Fe, are from rougher runs with fewer k-points, on the structure relaxed from parallel spins. With the two compared states relaxed and with the full k-points, this state lies 35 meV per Fe below the state whose large Fe spins are parallel. The list leaves out further states, from +1.9 up."]}}